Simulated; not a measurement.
{"formula": "ZrFeNiSi2", "space_group": "I-4m2", "property": "optical response and colour of a metal", "method": {"name": "r²SCAN", "program": "dft", "known_error": "In our tests on 21 metals, its reflectance near 633 nm missed the measured one by 4 percentage points in the median, but by 19 to 28 in copper, TiN and AuAl₂, and in an earlier test by 38 in VN."}, "notes": ["The spectrum is that of independent particles, without local fields or spin–orbit coupling. The free electrons' damping isn't calculated, but taken as 0.1 eV. The transitions between bands are smeared by 0.1 eV, and their lifetimes, which would smooth peaks and dips, are left out.", "A reflectance is a flat surface's at normal incidence, and the colour is that of its mirror reflection in daylight. They and ε are means over polarisations. The film is free-standing and has that mean ε, and the sunlight is AM1.5G. The sphere is far smaller than the wavelength, and a value for a range is a mean over photon energy.", "These are the figures of the magnetic order that is given, and can change much with that order. The plasma energy and colour can be far off if the moments are false. Its magnetic order, with its orbitals, has less symmetry than the structure, and so adds to any difference between polarisations. Domains, or warmth, would average that part out.", "The lowest plasmon is taken as the first energy at which ε₁ rises through zero with an ε₂ under 2, or under 5 if that zero is sharp. The strongest peak of energy loss can lie far higher. Over 8 eV ε₁ often grazes zero, so the plasmon can be many eV wide, and another zero could have counted. Its energy hasn't been tested against measurement.", "The remaining notes are on the crystal's structure and ground state.", "r²SCAN puts the magnetic metals Cr, Fe and Co too low in energy beside many of their compounds, so one that has been made can seem unstable, most of all where that element is among its competing phases.", "A non-collinear magnetic order, of which none was calculated, may be lower.", "r²SCAN can give a metal moments that are too large, or that the real one lacks, and can choose the wrong order."], "caution": "The crystal's structure or ground state is in some doubt; see the notes after the results.", "structure": {"cell": {"a": 3.766, "c": 9.651}, "sites": [["Zr", "2a", 0, 0, 0], ["Fe", "2c", 0, 0.5, 0.25], ["Ni", "2d", 0, 0.5, 0.75], ["Si", "4e", 0, 0, 0.3786]], "relaxed_in": "r²SCAN", "starting_structure": "a calculated one from the Alexandria database"}, "values": {"unscreened_plasma_energy_of_free_electrons_eV": 3.64, "polarisation_of_plasmon_and_onset": "along c", "lowest_plasmon_eV": 18.97, "interband_onset_eV": null, "reflectance_percent": {"450 nm": 43, "550 nm": 46, "633 nm": 48, "650 nm": 48}, "permittivity_at_633_nm": {"ε1": 2.1, "ε2": 16}, "interband_ε2": {"0.5 eV": 72, "0.75 eV": 40, "1 eV": 27, "1.25 eV": 24, "1.5 eV": 20, "2 eV": 16, "3 eV": 12, "5 eV": 9.2}, "colour_CIELAB": {"L*": 74, "a*": 0, "b*": 4, "C*": 4}, "sunlight_absorbed_by_an_opaque_piece_percent": 46, "daylight_through_a_10_nm_film_percent": 30, "width_of_hyperbolic_range_eV": null, "absorption_of_a_small_sphere_in_water_um2_per_um3": {"400 to 700 nm": 16, "700 to 1350 nm": 6.5}, "mean_interband_ε2_from_800_to_2500_nm": 32}, "ground_state": {"method": "r²SCAN", "program": "dft", "energy_above_hull_meV_per_atom": 25, "magnetic_order": "antiferromagnetic"}, "notes_on_the_results": {"notes": ["The free electrons' plasma energy is 3.64 eV (3.1 across c and 4.5 along c). The plasmon is given for light polarised along c, where the crystal conducts best. That polarisation's ε₁ first rises through zero at 1.91 eV, but with an ε₂ of 13 that is too damped to count as a plasmon. The lowest zero that is sharp, or has little loss, is the plasmon at 18.97 eV.", "For light polarised along c, the ε₂ of the transitions between bands is already over 1 at 0.3 eV, the lowest energy that is looked at, so no onset is given. A clear window, in which it stays under 1 just above the plasmon, is looked for only where the plasmon lies under 5 eV.", "At 633 nm, by axis, ε is 3.1 + 17i across c and 0.15 + 14i along c. Depending on the polarisation, the reflectance runs from 47 to 49%, a contrast of 2 points.", "The absorption of a small sphere of it in water has no strong, clear peak between 0.5 and 5 eV, but rises to 43 μm² per μm³ by 5 eV. The sphere's plasmon needs ε₁ near −3.5 and a small ε₂.", "From 1.16 eV to 2.01 eV, ε₁ is negative for one polarisation and positive for another, and that is the widest of several such stretches. But to count as hyperbolic it has to be larger in size than ε₂ in both, and no such range is 0.05 eV wide. Within that stretch it comes nearest at 1.79 eV, where ε is 2.2 + 18i across c and −1.9 + 13i along c.", "The order of its spins splits polarisations that the structure makes alike, so its contrast between polarisations and any hyperbolic range may owe something to that order, and aren't given as values.", "The remaining notes are on the crystal's structure and ground state.", "In its magnetic order, a distortion strains the crystal by up to 0.2%, which is averaged out in the structure that is given."]}, "run_times": {"this_property": ["r²SCAN single point with independent-particle optics (10 atoms, 1,152 k-points, 576-point k-mesh for the optics, 129 bands, k·p interpolation between the k-points, spin-polarised): 2.5 min on 16 vCPUs (AMD EPYC)."]}}